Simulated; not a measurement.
{"formula": "NbNiIr", "space_group": "P6_3/mmc", "property": "orbital make-up of the electronic states", "method": {"name": "r²SCAN, with Löwdin's projections of the states", "program": "our DFT code", "known_error": "In our tests on 61 crystals, our DFT code and VASP agreed within 0.05 eV on a centre and 1 point on a share nine times in ten, but another choice of orbitals often changes a share by 10 to 60% of itself, and typically moves a centre by 0.1 eV, or by 0.3 for an early metal's d and 0.7 for a metal's p."}, "notes": ["Our DFT code projects the states on free atoms' orbitals, made orthogonal by Löwdin's method, and our own script averages over energy, so counts and shares are approximate.", "A shell's centre is the mean energy of the middle 80% of its filled states, over all its element's atoms, and its marks are the means around their 10% and 90% points. Its count includes its share of the bonds, so a formally empty shell has one too.", "Energies are from the Fermi level, and states are counted down to −12 eV, or −17 for Nb 4d. A shell may have gaps between its marks, so its centre is a mean and needn't be a level. Weight in a distant band can pull a mark far out, and the centre too.", "Densities of states are of both spins, and are converged to about 5%, except beside narrow peaks and in dips. Those at the Fermi level are averaged over about 0.1 eV, so beside a steep edge they take in its tail.", "The rest of the states lies in shells that aren't named, such as most elements' outer s, or in no orbital, as between the atoms. Most metals' empty p shells aren't projected on, so their neighbours' counts and shares take in part of that weight.", "These states are calculated without spin–orbit coupling, which would split Ir 5d."], "structure": {"cell": {"a": 4.249, "c": 5.372}, "sites": [["Nb", "2c", "1/3", "2/3", 0.25], ["Ni", "2d", "1/3", "2/3", 0.75], ["Ir", "2a", 0, 0, 0]], "relaxed_in": "r²SCAN", "starting_structure": "a calculated one from the Alexandria database"}, "values": {"filled_shells": {"Nb 4d": {"electrons_per_atom": 4.3, "centre_eV": -3.83, "lower_mark_eV": -6.2, "upper_mark_eV": -1.2}, "Ni 3d": {"electrons_per_atom": 8.8, "centre_eV": -2.84, "lower_mark_eV": -4.7, "upper_mark_eV": -1.6}, "Ir 5d": {"electrons_per_atom": 7.9, "centre_eV": -3.92, "lower_mark_eV": -6.0, "upper_mark_eV": -1.5}}, "states_at_the_fermi_level_per_eV_per_atom": 0.21, "mean_states_per_eV_per_atom_in_ranges_from_the_fermi_level": {"−1.5 to 0 eV": 0.52, "−0.3 to 0 eV": 0.25, "0 to 0.3 eV": 0.57, "0 to 1.5 eV": 1.05}, "shares_at_the_fermi_level_percent": {"Nb 4d": 34, "Ir 5d": 32, "Ni 3d": 17, "the rest": 17}, "states_at_the_fermi_level_per_eV_per_atom_of_its_element": {"Nb 4d": 0.22, "Ni 3d": 0.1, "Ir 5d": 0.2}}, "ground_state": {"method": "r²SCAN", "program": "our DFT code", "energy_above_hull_meV_per_atom": 39, "magnetic_order": "none"}, "notes_on_the_results": {"notes": ["Within 1.5 eV of the Fermi level the density of states, per eV and atom and averaged over about 0.1 eV, is highest (2.28) at +0.40 eV. It stays above half of that from +0.23 to +0.62 eV. Within 1.5 eV of the Fermi level it is lowest (0.20) at −0.05 eV."]}, "run_times": {"this_property": ["Our DFT code, r²SCAN single point with density of states (6 atoms, 700 k-points, 3,888-point k-mesh for the density of states): 26 s on 4 vCPUs (AMD EPYC)."]}}